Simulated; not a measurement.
{"property": "formation energy and charge levels of a defect in a 2D semiconductor or insulator", "host": "monolayer PdS₂ (pentagonal)", "formula": "PdS2", "defect": "the atoms of OH on a site of S", "symbol": "OH_S", "series": ["Groups on a site of S, in monolayer PdS₂, with what is put in changing", "Monolayers with OH on the site of an anion, with the host changing"], "method": "Plane-wave PAW DFT in our DFT code, on a free-standing monolayer that repeats only in its plane, with no symmetry and no vibrations. r²SCAN+rVV10 made 97 rough relaxations in a cell of 48 sites at one k-point, from different sites, remade bonds, random moves and net spins, and from the lowest neutral shapes among 120 relaxations in the learned potential PET-MAD and in another. r²SCAN+rVV10 relaxed the lowest few at each charge in the main cell of 72 sites at Γ, and HSE06, which has no dispersion here, relaxed the lowest few of those, and each charge's shape at the next. r²SCAN+rVV10 also tried HSE06's lowest. rev-vdW-DF2 relaxed only r²SCAN+rVV10's lowest, or failing that HSE06's. Each of these three functionals has its own lattice, which is held. Forces were brought under 0.025 eV/Å. The charges from −2 to +2 were tried. The screened hybrid is a single point on HSE06's structure. It is r²SCAN with a share of exact exchange that follows the sheet's calculated screening, from 7% at short range to 100% at long range. Spin–orbit coupling is only in the values that name it, which are single points with any moment along the normal. Each listed charge's lowest state in the main cell was tested by our DFT code's search for lower electronic states. A charged cell is corrected to a lone defect by our own form of the dielectric-slab correction (after Komsa and others, Phys. Rev. X 4, 031044), with r²SCAN+rVV10's static polarisabilities and the far atoms' potentials. The large cell has 180 sites.", "lab_check_and_known_error": "This kind missed its lab check for levels, sites and ionisation energies, and passed it for the type of doping. The levels were measured by tunnelling in Mo and W dichalcogenides on substrates, while these sheets are free, and are themselves uncertain by 0.1 to 0.35 eV. With spin–orbit shifts added, HSE06's one-electron levels missed 21 measured depths by 0.30 eV on average (14% of the gap, against a mark of 10%), mostly by being shallower, and ordered 87% of clearly different pairs rightly. Its charge transition levels missed 12 by 0.29 eV (15%), the screened hybrid's by 0.27 (14%), and both ordered only 55% rightly. HSE06 had the measured type of doping in 24 of 26 cases, and the site, shape or spin in 10 of 14, some of them measured on thicker crystals, and two hosts' ionisation energies missed by 3% on average. Before doubtful measurements were set aside those were 25 of 29, 10 of 15 and, for three hosts, 6%. No formation energy was checked against a measurement. In r²SCAN+rVV10, and mostly in Mo and W dichalcogenides, a cell about twice as large moved formation energies and levels by 0.02 eV on average (under 1% of the mean energy or gap), though a shallow carrier's can move by 0.2. In that functional VASP repeated 49 formation energies to 0.02 eV on average (0.7% of their mean size), and 99 levels to under 0.01 eV (0.3% of the gap). In 59 cases from across this kind, a search with three times the starts found an HSE06 state that was over 0.1 eV lower (4% of a typical gap) at 10 of 195 charges, by up to 0.85 eV, though at none in a Mo or W dichalcogenide.", "definitions": "A defect counts as named while its guests stay near their sites and no other atom leaves its own by most of a bond. Other defects of the same atoms, such as swaps, weren't searched in full. Charge transition levels are thermodynamic, between the lowest shapes and spins found at each charge, and include the weakly screened energy of charging a sheet in vacuum. Of the band gaps, only the screened hybrid's and G₀W₀'s have that energy too, so a level just beyond another method's edge (a negative depth) can be inside a free sheet's gap. The screened hybrid's depths can be a few tenths of an eV too large, as its gap is mostly wider than G₀W₀'s and lacks spin–orbit coupling. A substrate or a dielectric would narrow the gap, and make donors and acceptors shallower. A carrier spreads over the cell if its mean weight on the outer half of the atoms is over 60% of that on all. A charge that is only such a carrier isn't counted, and a method that doesn't hold a charge has no value for its levels. A defect that is positive at mid-gap acts as a donor, and one that is negative as an acceptor, while a neutral one may still be a deep trap. There two charges are given where a level lies within 0.1 eV, and a neutral defect's spread carrier counts as given up. The screening length is 2π times the in-plane polarisability. One-electron levels are Kohn–Sham eigenvalues above that method's valence band, aligned by the far atoms with no charge correction. They're among the ten bands on either side of the last filled one, less those that spread over the cell. Without spin or spin–orbit coupling each holds two electrons. HSE06's solid reservoirs have r²SCAN+rVV10's cells, which are scaled to its own minimum unless they hold layers, chains or molecules. In a limit that is rich in one of the host's elements, the monolayer sets the other's, and no further compound is considered. A method in which the monolayer is unstable against its elements has no such limits. Heights count from the bent sheet, and nearest atoms are in Å from the defect's middle, with z along the normal. Moments are Hirshfeld's. A small v is a vacancy.", "notes": ["HSE06 suits metals poorly, so its formation energies that rest on metallic Pd are less sure, though the levels don't rest on that. In HSE06, r²SCAN+rVV10 and rev-vdW-DF2 that metal has a cohesion of about 3.0, 4.4 and 4.0 eV an atom.", "At the charge +2, r²SCAN+rVV10 didn't hold a further hole at the defect.", "At the charge -2, r²SCAN+rVV10 didn't hold a further electron at the defect."], "host_values": {"lattice_constants_Å": {"HSE06": [5.427, 5.524], "r²SCAN+rVV10": [5.407, 5.526], "rev-vdW-DF2": [5.435, 5.551]}, "bonds_in_HSE06_Å": {"S–S": [2.08], "Pd–S": [2.31, 2.32]}, "band_gap_eV": {"HSE06": 2.19, "screened hybrid": 2.76, "r²SCAN+rVV10": 1.44, "rev-vdW-DF2": 1.3, "r²SCAN+rVV10 with spin–orbit coupling": 1.41, "G₀W₀ from r²SCAN, on HSE06's structure": 2.49}, "valence_band_from_the_vacuum_eV": {"HSE06": -6.2, "screened hybrid": -6.53, "r²SCAN+rVV10": -5.75, "rev-vdW-DF2": -5.78, "r²SCAN+rVV10 with spin–orbit coupling": -5.75}, "static_screening_length_in_r²SCAN+rVV10_Å": 24.8, "formation_energy_eV_per_formula_unit": {"HSE06": -1.29, "r²SCAN+rVV10": -0.65, "rev-vdW-DF2": -0.58}}, "formation_energy_when_neutral_eV": {"from O₂ gas, H₂ gas and α-S": {"HSE06": -0.03, "r²SCAN+rVV10": -0.36, "rev-vdW-DF2": -0.34, "r²SCAN+rVV10 in the large cell": -0.37}, "on the two limits": "They are lower bounds, since a guest's own compounds with the host's elements may form first, which can raise them by several eV.", "S-rich, with O from O₂ gas and H from H₂ gas": {"HSE06": -0.03, "r²SCAN+rVV10": -0.36, "rev-vdW-DF2": -0.34}, "Pd-rich, with O from O₂ gas and H from H₂ gas": {"HSE06": -0.67, "r²SCAN+rVV10": -0.68, "rev-vdW-DF2": -0.63}}, "charge_with_the_Fermi_level_at_mid_gap": {"HSE06": "0", "screened hybrid": "0", "r²SCAN+rVV10": "0", "rev-vdW-DF2": "0"}, "charges_stable_within_the_gap": {"HSE06": [1, 0, -1], "screened hybrid": [1, 0, -1]}, "charge_transition_levels": [{"transition": "(+1/0)", "caution": "Some of these results are doubtful; see the notes after them.", "from_the_vacuum_eV": {"HSE06": -5.89, "screened hybrid": -6.0, "r²SCAN+rVV10": -5.96, "rev-vdW-DF2": -6.06, "r²SCAN+rVV10 with spin–orbit coupling": -5.97, "r²SCAN+rVV10 in the large cell": -5.96}, "above_the_valence_band_eV": {"HSE06": 0.31, "screened hybrid": 0.53, "r²SCAN+rVV10": -0.21, "rev-vdW-DF2": -0.28, "r²SCAN+rVV10 with spin–orbit coupling": -0.22, "r²SCAN+rVV10 in the large cell": -0.21}, "below_the_conduction_band_eV": {"HSE06": 1.87, "screened hybrid": 2.23, "r²SCAN+rVV10": 1.65, "rev-vdW-DF2": 1.58, "r²SCAN+rVV10 with spin–orbit coupling": 1.64, "r²SCAN+rVV10 in the large cell": 1.64}, "notes_on_the_results": {"caution": ["In HSE06 at the charge +1 the group has parted, so this level includes breaking its bond."]}}, {"transition": "(0/-1)", "from_the_vacuum_eV": {"HSE06": -4.82, "screened hybrid": -4.85, "r²SCAN+rVV10": -4.82, "rev-vdW-DF2": -4.97, "r²SCAN+rVV10 with spin–orbit coupling": -4.82, "r²SCAN+rVV10 in the large cell": -4.83}, "above_the_valence_band_eV": {"HSE06": 1.38, "screened hybrid": 1.68, "r²SCAN+rVV10": 0.93, "rev-vdW-DF2": 0.81, "r²SCAN+rVV10 with spin–orbit coupling": 0.92, "r²SCAN+rVV10 in the large cell": 0.92}, "below_the_conduction_band_eV": {"HSE06": 0.81, "screened hybrid": 1.08, "r²SCAN+rVV10": 0.51, "rev-vdW-DF2": 0.49, "r²SCAN+rVV10 with spin–orbit coupling": 0.49, "r²SCAN+rVV10 in the large cell": 0.51}}], "agreement_of_the_methods": "HSE06, r²SCAN+rVV10 and rev-vdW-DF2 agree on the sign of the formation energy from the elements, and span 0.33 eV, or 92% of the largest. HSE06, screened hybrid, r²SCAN+rVV10 and rev-vdW-DF2 agree on its charge at mid-gap. From the vacuum, the 4 functionals' (+1/0) levels span 0.17 eV, or 8% of HSE06's gap. From the vacuum, the 4 functionals' (0/-1) levels span 0.15 eV, or 7% of HSE06's gap.", "states": [{"charge": 1, "method": "HSE06", "net_spin_μB": 0, "structure": "One O lies 0.72 Å inwards from a site of S, with 1 S at 1.57 Å and 2 Pd at 2.21 Å. One H lies 1.00 Å beyond the sheet's outer plane of atoms, in line with a site of S on the sheet's far side along the normal, with 1 S at 1.36 Å. The sheet bends by 0.3 Å across the cell.", "Bader_charges_e": ["O -1.22", "H +0.04"], "one_electron_levels_in_the_gap_eV": {"HSE06": ["1.86: empty, 49% on S, 47% on Pd", "1.99: empty, 49% on Pd, 49% on S", "2.03: empty, 50% on S, 47% on Pd"], "r²SCAN+rVV10 with spin–orbit coupling": ["1.10 (×2): empty", "1.23 (×2): empty", "1.28 (×2): empty"]}, "charge_correction_eV": 0.74, "nearest_atoms": ["O 0.51 -0.47 0.10", "H -0.51 0.47 1.92", "S -0.55 0.59 0.56", "Pd 2.63 0.13 -0.06", "Pd -0.08 -2.60 -0.08", "Pd -2.76 0.05 0.30", "Pd 0.02 2.82 0.38", "S 2.07 -3.20 0.53", "S 3.21 -2.02 -0.75", "S 2.23 2.25 0.77", "S -2.27 -2.03 -0.58", "S -3.38 2.21 0.95"], "next_states_found": [{"higher_by_eV": {"HSE06": 0.03}, "net_spin_μB": 0, "structure": "One O lies 0.36 Å inwards and 0.09 Å sideways from a site of S, with 1 H at 0.97 Å, 1 S at 1.77 Å and 2 Pd at 2.29 and 2.31 Å. One H lies 0.58 Å outwards and 0.30 Å sideways from a site of S, with 1 O at 0.97 Å."}]}, {"charge": 0, "method": "HSE06", "net_spin_μB": 1, "structure": "One O lies 0.22 Å inwards and 0.30 Å sideways from a site of S, with 1 H at 0.96 Å and 2 Pd at 2.09 Å. From it, that site's other neighbours are 1 S at 2.62 Å. One H lies 0.64 Å outwards and 0.17 Å sideways from a site of S, with 1 O at 0.96 Å. The sheet bends by 0.2 Å across the cell.", "largest_moments_μB": ["S 0.71", "O 0.11", "Pd 0.07", "Pd 0.06"], "Bader_charges_e": ["O -1.07", "H +0.58"], "one_electron_levels_in_the_gap_eV": {"HSE06": ["1.75: down, empty, 68% on S, 22% on Pd, 8% on O"], "r²SCAN+rVV10 with spin–orbit coupling": ["0.99: empty"]}, "nearest_atoms": ["O 0.17 -0.16 0.29", "H -0.17 0.16 1.13", "Pd -0.53 -2.11 -0.02", "Pd 2.08 0.58 -0.10", "S -1.35 1.41 -1.14", "S 1.59 -2.73 0.63", "S 2.69 -1.56 -0.69", "S 1.43 2.73 0.45", "S -2.68 -1.49 -0.69", "Pd -3.30 0.69 -0.18", "Pd -0.67 3.42 -0.28"], "next_states_found": [{"higher_by_eV": {"HSE06": 0.93}, "net_spin_μB": 1, "structure": "One O lies 0.73 Å inwards and 0.16 Å sideways from a site of S, with 1 S at 1.55 Å and 2 Pd at 2.14 and 2.43 Å. One H lies 1.00 Å beyond the sheet's outer plane of atoms, in line with a site of S on the sheet's far side along the normal, with 1 S at 1.36 Å. The sheet bends by 0.4 Å across the cell."}]}, {"charge": -1, "method": "HSE06", "net_spin_μB": 0, "structure": "One O lies 0.07 Å inwards and 0.39 Å sideways from a site of S, with 1 H at 0.99 Å and 2 Pd at 2.05 Å. From it, that site's other neighbours are 1 S at 2.96 Å. One H lies 0.50 Å inwards and 0.47 Å sideways from a site of S, with 1 O at 0.99 Å. The sheet bends by 0.3 Å across the cell.", "Bader_charges_e": ["O -1.09", "H +0.58"], "one_electron_levels_in_the_gap_eV": {"HSE06": ["0.14 (×2): filled, 66% on S, 34% on Pd", "0.60: filled, 64% on S, 22% on Pd, 9% on H, 5% on O"], "r²SCAN+rVV10 with spin–orbit coupling": ["0.09 (×2): filled", "0.14 (×2): filled", "0.52 (×2): filled"]}, "charge_correction_eV": 0.76, "nearest_atoms": ["O 0.31 -0.30 0.42", "H -0.31 0.30 -0.06", "S -1.38 1.39 -1.34", "Pd -0.42 -2.17 0.02", "Pd 2.15 0.45 -0.12", "S 1.68 -2.82 0.68", "S 1.43 2.61 0.36", "S -2.56 -1.52 -0.72", "Pd -3.27 0.64 -0.25", "S 2.78 -1.68 -0.67", "Pd -0.65 3.37 -0.39"]}], "lowest_neutral_shapes_of_the_search": [{"method": "r²SCAN+rVV10, roughly, in the small cell", "above_the_lowest_eV": 0.0, "net_spin_μB": 1, "structure": "One O lies 0.24 Å inwards and 0.29 Å sideways from a site of S, with 1 H at 0.96 Å and 2 Pd at 2.10 Å. From it, that site's other neighbours are 1 S at 2.60 Å. One H lies 0.60 Å outwards and 0.22 Å sideways from a site of S, with 1 O at 0.96 Å. The sheet bends by 0.2 Å across the cell."}, {"method": "r²SCAN+rVV10, roughly, in the small cell", "above_the_lowest_eV": 0.03, "net_spin_μB": 1, "structure": "One O lies 0.39 Å sideways from a site of S, with 1 H at 0.97 Å and 2 Pd at 2.08 Å. From it, that site's other neighbours are 1 S at 2.82 Å. One H lies 0.31 Å outwards and 0.53 Å sideways from a site of S, with 1 O at 0.97 Å. The sheet bends by 0.2 Å across the cell."}, {"method": "r²SCAN+rVV10, roughly, in the small cell", "above_the_lowest_eV": 0.91, "net_spin_μB": 1, "structure": "One O lies 0.80 Å inwards from a site of S, with 1 S at 1.59 Å and 2 Pd at 2.20 and 2.22 Å. One H lies 0.95 Å beyond the sheet's outer plane of atoms, in line with a site of S on the sheet's far side along the normal, with 1 S at 1.36 Å. The sheet bends by 0.3 Å across the cell."}, {"method": "r²SCAN+rVV10, roughly, in the small cell", "above_the_lowest_eV": 0.98, "net_spin_μB": 1, "structure": "One O lies 0.42 Å sideways from a site of S, with 1 H at 1.01 Å, 1 S at 1.75 Å and 1 Pd at 2.19 Å. From it, that site's other neighbours are 1 Pd at 2.94 Å. One H lies 0.11 Å outwards and 0.59 Å sideways from a site of S, with 1 O at 1.01 Å. The sheet bends by 0.2 Å across the cell."}], "run_times": ["r²SCAN+rVV10 single point in our DFT code (48 atoms): 17 s on 4 vCPUs (AMD EPYC).", "r²SCAN+rVV10 rough relaxations of the search, up to eight in turn, in our DFT code, 19 runs (49 atoms): 66 to 2,076 s each on 4 vCPUs (AMD EPYC 9755).", "relaxations with a learned potential, and not DFT (49 atoms): 3 s on one shared H100.", "relaxations with the learned potential PET-MAD, and not DFT (49 atoms): 99 s on 16 vCPUs (Intel Xeon).", "r²SCAN+rVV10 single point in our DFT code, 5 runs (72 to 73 atoms): 37 to 93 s each on 16 vCPUs (AMD EPYC, AMD EPYC 9755, Intel Xeon).", "r²SCAN+rVV10 relaxation in our DFT code, 10 runs (73 atoms): 85 to 356 s each on 16 vCPUs (AMD EPYC 9755, Intel Xeon 6975P-C, Intel Xeon Platinum 8124M).", "HSE06 single point in our DFT code (72 atoms): 9 s on one H200.", "HSE06 relaxation in our DFT code, 9 runs (73 atoms): 13 to 24 s each on one H100.", "HSE06 search for a lower electronic state in our DFT code, 4 runs (73 atoms): 27 to 37 s each on one H100.", "r²SCAN+rVV10 search for a lower electronic state in our DFT code, 5 runs (73 atoms): 203 to 286 s each on 16 vCPUs (AMD EPYC 9755, Intel Xeon 6975P-C).", "screened hybrid single point in our DFT code (72 atoms): 21 s on one H200.", "screened hybrid single point with a search for a lower electronic state in our DFT code, 3 runs (73 atoms): 33 to 72 s each on one H100.", "rev-vdW-DF2 single point in our DFT code (72 atoms): 27 s on 16 vCPUs (Intel Xeon).", "rev-vdW-DF2 relaxation with a search for a lower electronic state in our DFT code, 3 runs (73 atoms): 95 to 239 s each on 16 vCPUs (AMD EPYC 9755).", "r²SCAN+rVV10 spin–orbit single point in our DFT code (72 atoms): 13 s on one H200.", "r²SCAN+rVV10 spin–orbit single point with a search for a lower electronic state in our DFT code, 3 runs (73 atoms): 16 to 26 s each on one H100.", "r²SCAN+rVV10 single point in our DFT code (180 atoms): 15 s on one H100.", "r²SCAN+rVV10 relaxation in our DFT code, 3 runs (181 atoms): 16 to 31 s each on one H100."]}